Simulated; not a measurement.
{"formula": "Y4Pd6Pt7", "space_group": "Im-3m", "property": "Bader charges", "method": {"name": "r²SCAN, with Bader's analysis of the density", "program": "our DFT code", "known_error": "In our tests on over 100 crystals, our DFT code's and VASP's mean charges of an element differed by 0.01 e in the median, and by about 0.3 e at most, in perchlorates, where our DFT code's match a calculation with all the electrons."}, "notes": ["Sites are numbered by element in the order of the structure's list, and are given only where an element's atoms differ by 0.05 e or more.", "A Bader charge is not an oxidation state: in a salt it's usually smaller, and in an alloy it also counts how the atoms share the space.", "Our own script averages the atoms' charges, and gives any maximum of the density on a bond between two like atoms of a non-metal or metalloid to those atoms.", "Electrons between the atoms, as in an electride, count as an atom's unless the density has a maximum there.", "The values leave out spin–orbit coupling."], "values": {"mean_charges_e": {"Y": 1.84, "Pd": -0.41, "Pt": -0.7}, "charges_of_unlike_sites_e": {"Pt1": -0.62, "Pt2": -0.72}, "mean_basin_volumes_Å3": {"Y": 13.9, "Pd": 18.1, "Pt": 20.0}}, "structure": {"cell": {"a": 8.472}, "sites": [["Y", "8c", 0.25, 0.25, 0.25], ["Pd", "12e", 0.3012, 0, 0], ["Pt", "2a", 0, 0, 0], ["Pt", "12d", 0.25, 0, 0.5]], "relaxed_in": "r²SCAN", "starting_structure": "a calculated one from the Alexandria database"}, "ground_state": {"method": "r²SCAN", "program": "our DFT code", "energy_above_hull_meV_per_atom": 79, "magnetic_order": "none"}, "run_times": {"this_property": ["Our DFT code, r²SCAN single point with Bader charges (17 atoms, 7×7×7 k-mesh): 46 s on 4 vCPUs (Intel Xeon)."]}}